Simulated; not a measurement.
{"material": "amorphous SiO₂/largely crystalline HfO₂ with an oxide layer of 75% Na and 25% Ga", "family": "dipole layers between amorphous silica and largely crystalline hafnia", "design": {"dopant": "Ga", "codopant": "Na", "share": 75}, "added_cations_1e14_per_cm2": {"Ga": 1.81, "Na": 5.44}, "method": "Learned potentials made this structure. NEP89 quenched the two films, and PET-MAD relaxed them, and then, with every mass set to 25 u, melted the middle of the stack at 5000 K, held it at 3200 K for 4.5 ps, cooled it to 1400 K in 9 ps and then to 100 K, and relaxed it. r²SCAN at 500 eV (PAW, Γ point, dipole correction) then relaxed it for up to 12 steps, towards 0.12 eV/Å. Atoms tagged 0 stayed where the potentials put them, and those tagged 2 moved as one body. The undoped stacks' and crystalline oxides' values were calculated beforehand in the DFT code, with the same PAW files. A threshold shift is the vacuum step of a blank, which is the same stack with a layer of HfO₂, less this stack's.", "check_against_measurements": "This method missed its check: for six elements, differences between mean shifts were 0.32 V off, where 0.25 was allowed and predicting no change gives 0.44. That supports a large change's direction, and not its size. The other quantities are unchecked. No measured shift was compared for Ga. No measured shift was compared for Na.", "limits": "There is no silicon channel, gate metal or fixed charge, and the layer was put at the interface by hand. The potentials have no explicit long-range electrostatics. PET-MAD's energies favour large dipoles more than r²SCAN's do, so it probably exaggerates differences between layers. The slab's free faces can set its gap. The melt's height is fixed by an assumed volume for each oxide, which the added thickness mostly repeats.", "note": "This is one small glass. Its step scatters from glass to glass by 0.6 to 1.2 V, depending on the layer, so only the mean of many is a prediction. A state's shares are as the DFT code divides it among the atoms, and another division would give other shares.", "zero_of_the_shifts": "The blank only adds HfO₂ to HfO₂, which should shift nothing, yet its vacuum step lies 0.26 ± 0.05 V from that of the stack with no layer, for an unknown cause. So the zero of these shifts is unsure by about that much, and those from the blank were mostly more negative than the measured ones.", "threshold_shift_of_all_cells_V": {"mean": -1.174, "standard_error": 0.081, "cells": 125, "mean_from_the_stack_with_no_layer": -0.91}, "r2SCAN": {"vacuum_step_hafnia_less_silica_eV": -0.927, "slab_gap_eV": 4.088, "highest_filled_state_shares": {"Si": 0.01, "O": 0.93, "Hf": 0.05, "Na": 0.01, "Ga": 0.0}, "lowest_empty_state_shares": {"Si": 0.0, "O": 0.39, "Hf": 0.61, "Na": 0.0, "Ga": 0.0}, "threshold_shift_V": -0.673, "largest_force_left_eV_per_angstrom": 0.1, "dopants": {"Ga": {"effective_coordination_number": 3.98, "oxygen_bond_angstrom": 1.836, "share_of_its_oxygens_on_Si": 0.5, "share_of_its_oxygens_on_Hf": 0.5}, "Na": {"effective_coordination_number": 4.14, "oxygen_bond_angstrom": 2.37, "share_of_its_oxygens_on_Si": 0.59, "share_of_its_oxygens_on_Hf": 0.55}}, "Si_O_Si_bridges": 44, "oxygens_on_one_Si": 8, "O_O_bonds": 0}, "structure_from_the_learned_potentials": {"cell_angstrom": [10.5, 10.5, 28.0], "elements": "Si Si Si Si O Si O O O O O O O O Si O Si O O O O Si Si O Si O Si Si O Si O Si O O Si O O Si Si O Si O O O Si O Si O O O O O O O O Si O O O Si O O O O O O Si O O O Si O O O O Hf Hf Hf O O Hf O Hf O Hf O O Hf O O Hf Hf O O Hf Hf O O Hf Hf O O O O Hf O O Hf O Hf O O Hf O O O O O O O Hf O O O O Hf Hf O O O O O Hf Hf O O O O O O O O Hf Hf Na Na Na O O O O Na Ga O O Na Na Ga", "tags": "10110101010010101001100110010000001010010001110011011111001011010101111012222222211112211112212111111122111221212121221211121121221112221212222211111111111111", "positions_angstrom": [[5.558, 0.992, 11.047], [0.029, 0.477, 6.195], [2.942, 1.388, 12.51], [1.401, 1.063, 9.834], [0.359, 4.674, 5.556], [10.403, 3.743, 10.6], [9.82, 3.483, 7.578], [6.892, 0.616, 11.761], [0.684, 6.24, 7.766], [8.877, 6.429, 14.016], [0.181, 1.954, 5.544], [3.672, 9.9, 7.847], [9.925, 7.414, 10.06], [10.15, 7.222, 5.567], [4.871, 3.703, 9.492], [7.643, 7.976, 5.645], [10.28, 6.164, 9.095], [6.54, 6.491, 7.443], [8.519, 3.264, 5.275], [4.868, 10.346, 10.1], [0.328, 9.096, 11.806], [5.299, 6.483, 8.455], [2.772, 0.63, 7.246], [2.87, 2.969, 12.818], [7.739, 7.531, 13.774], [7.267, 3.893, 7.497], [9.726, 9.904, 8.716], [3.852, 4.122, 12.178], [4.418, 3.445, 7.946], [9.18, 8.419, 6.071], [9.658, 9.838, 5.396], [4.358, 3.107, 6.376], [4.987, 6.878, 5.364], [2.139, 1.494, 8.474], [1.298, 5.49, 12.657], [1.559, 10.446, 6.404], [2.69, 8.522, 12.965], [0.732, 6.16, 6.136], [6.57, 6.749, 5.854], [5.04, 7.922, 9.163], [3.713, 6.039, 6.027], [9.44, 8.628, 7.69], [3.912, 6.239, 7.631], [5.653, 2.381, 10.083], [4.031, 9.198, 9.354], [5.376, 4.195, 12.636], [8.556, 4.02, 8.452], [9.779, 0.637, 7.64], [4.517, 1.084, 12.352], [0.906, 5.658, 14.21], [2.232, 6.563, 5.634], [0.386, 2.211, 10.382], [5.576, 5.202, 9.447], [8.319, 8.232, 12.297], [8.829, 3.466, 10.014], [9.416, 8.543, 11.141], [7.074, 5.351, 5.204], [8.817, 5.601, 8.775], [0.26, 4.272, 12.11], [9.993, 3.36, 5.967], [0.589, 4.918, 9.769], [2.338, 0.842, 11.104], [3.708, 4.437, 5.679], [0.67, 10.173, 9.424], [3.584, 1.677, 6.287], [2.937, 5.374, 12.65], [7.146, 3.866, 5.873], [3.66, 3.902, 10.562], [2.743, 8.643, 10.28], [8.82, 9.707, 10.065], [1.824, 8.318, 11.632], [5.812, 2.971, 5.642], [2.384, 0.395, 17.096], [0.792, 6.652, 22.743], [7.796, 6.652, 22.736], [4.295, 0.033, 21.265], [6.044, 2.698, 22.366], [7.795, 0.035, 21.267], [6.045, 4.168, 20.973], [9.547, 6.697, 20.78], [9.544, 2.697, 22.372], [7.949, 7.956, 18.655], [4.305, 9.823, 17.166], [7.518, 4.291, 15.202], [0.877, 9.357, 17.415], [6.046, 6.696, 20.78], [9.546, 4.168, 20.982], [4.252, 4.627, 17.142], [4.245, 9.624, 15.208], [4.298, 5.796, 19.075], [7.907, 9.212, 17.012], [7.795, 5.283, 21.263], [7.791, 3.845, 22.793], [0.794, 0.138, 19.153], [0.795, 5.285, 21.268], [7.504, 4.312, 17.298], [4.38, 0.566, 18.961], [9.668, 8.04, 16.885], [9.623, 4.796, 15.026], [2.329, 1.705, 18.586], [5.761, 8.466, 17.576], [8.107, 2.574, 18.11], [2.542, 1.448, 20.783], [2.544, 9.421, 20.982], [9.612, 1.384, 18.666], [0.703, 7.935, 18.838], [6.311, 6.775, 13.718], [0.793, 0.035, 21.269], [6.047, 1.445, 20.783], [6.187, 6.904, 18.709], [2.541, 6.699, 20.785], [4.523, 4.664, 15.199], [4.295, 5.284, 21.264], [6.102, 5.777, 17.09], [4.296, 6.65, 22.738], [7.806, 0.207, 19.16], [9.544, 9.42, 20.977], [4.296, 3.843, 22.791], [6.286, 0.345, 16.93], [6.046, 9.417, 20.976], [6.272, 1.471, 18.567], [0.591, 2.616, 18.41], [9.548, 0.086, 17.07], [0.794, 1.403, 22.744], [9.361, 5.247, 16.978], [9.623, 6.676, 18.514], [2.545, 2.697, 22.369], [7.776, 5.444, 19.092], [7.793, 9.094, 22.793], [0.792, 9.095, 22.794], [0.762, 5.492, 19.172], [2.652, 5.829, 16.932], [2.358, 6.699, 18.666], [2.544, 7.948, 22.37], [4.295, 9.092, 22.792], [0.795, 3.845, 22.796], [3.148, 3.032, 17.423], [7.795, 1.402, 22.742], [2.925, 8.485, 17.821], [4.294, 1.401, 22.738], [2.545, 4.17, 20.98], [9.544, 1.448, 20.786], [6.045, 7.946, 22.366], [9.544, 7.946, 22.366], [2.109, 3.3, 15.145], [10.47, 7.84, 14.454], [0.104, 0.919, 15.048], [1.209, 9.206, 15.442], [10.299, 3.054, 14.937], [7.716, 8.718, 14.952], [1.206, 6.797, 11.711], [8.689, 1.375, 11.093], [6.031, 4.99, 14.192], [5.754, 3.313, 17.899], [2.157, 0.789, 13.765], [3.294, 6.617, 14.708], [6.051, 10.339, 13.846], [2.626, 9.651, 14.417]]}, "structure_after_r2SCAN": {"cell_angstrom": [10.5, 10.5, 28.0], "elements": "Si Si Si Si O Si O O O O O O O O Si O Si O O O O Si Si O Si O Si Si O Si O Si O O Si O O Si Si O Si O O O Si O Si O O O O O O O O Si O O O Si O O O O O O Si O O O Si O O O O Hf Hf Hf O O Hf O Hf O Hf O O Hf O O Hf Hf O O Hf Hf O O Hf Hf O O O O Hf O O Hf O Hf O O Hf O O O O O O O Hf O O O O Hf Hf O O O O O Hf Hf O O O O O O O O Hf Hf Na Na Na O O O O Na Ga O O Na Na Ga", "tags": "10110101010010101001100110010000001010010001110011011111001011010101111012222222211112211112212111111122111221212121221211121121221112221212222211111111111111", "positions_angstrom": [[5.64, 0.98, 10.962], [0.029, 0.477, 6.195], [3.047, 1.355, 12.463], [1.422, 1.042, 9.836], [0.359, 4.674, 5.556], [10.422, 3.717, 10.573], [9.82, 3.483, 7.578], [6.972, 0.564, 11.659], [0.684, 6.24, 7.766], [9.009, 6.188, 13.648], [0.181, 1.954, 5.544], [3.672, 9.9, 7.847], [9.988, 7.414, 10.008], [10.15, 7.222, 5.567], [4.92, 3.67, 9.465], [7.643, 7.976, 5.645], [10.294, 6.137, 9.084], [6.54, 6.491, 7.443], [8.519, 3.264, 5.275], [4.889, 10.335, 10.062], [0.391, 9.045, 11.767], [5.299, 6.483, 8.455], [2.772, 0.63, 7.246], [2.915, 2.935, 12.769], [7.872, 7.315, 13.579], [7.267, 3.893, 7.497], [9.726, 9.904, 8.716], [3.93, 4.03, 12.071], [4.418, 3.445, 7.946], [9.18, 8.419, 6.071], [9.658, 9.838, 5.396], [4.358, 3.107, 6.376], [4.987, 6.878, 5.364], [2.139, 1.494, 8.474], [1.449, 5.458, 12.548], [1.559, 10.446, 6.404], [2.919, 8.507, 12.68], [0.732, 6.16, 6.136], [6.57, 6.749, 5.854], [5.083, 7.928, 9.143], [3.713, 6.039, 6.027], [9.44, 8.628, 7.69], [3.912, 6.239, 7.631], [5.756, 2.35, 9.978], [4.058, 9.189, 9.312], [5.499, 4.072, 12.333], [8.556, 4.02, 8.452], [9.779, 0.637, 7.64], [4.62, 1.132, 12.257], [1.094, 5.557, 14.105], [2.232, 6.563, 5.634], [0.408, 2.188, 10.386], [5.569, 5.195, 9.443], [8.347, 8.162, 12.176], [8.845, 3.454, 10.008], [9.472, 8.52, 11.089], [7.074, 5.351, 5.204], [8.817, 5.601, 8.775], [0.302, 4.272, 12.074], [9.993, 3.36, 5.967], [0.604, 4.876, 9.725], [2.365, 0.792, 11.097], [3.708, 4.437, 5.679], [0.675, 10.168, 9.412], [3.584, 1.677, 6.287], [3.08, 5.346, 12.474], [7.146, 3.866, 5.873], [3.657, 3.752, 10.476], [2.715, 8.612, 10.099], [8.842, 9.697, 10.061], [1.889, 8.283, 11.495], [5.812, 2.971, 5.642], [2.739, 0.044, 16.737], [1.141, 6.293, 22.354], [8.144, 6.293, 22.347], [4.644, -0.326, 20.877], [6.393, 2.339, 21.977], [8.143, -0.324, 20.878], [6.393, 3.809, 20.584], [9.895, 6.338, 20.392], [9.892, 2.338, 21.984], [8.279, 7.585, 18.37], [4.635, 9.483, 16.838], [7.748, 3.967, 14.797], [1.196, 9.021, 17.089], [6.394, 6.337, 20.392], [9.894, 3.81, 20.593], [4.573, 4.29, 16.786], [4.554, 9.298, 14.888], [4.642, 5.441, 18.701], [8.21, 8.949, 16.837], [8.144, 4.924, 20.874], [8.139, 3.486, 22.404], [1.132, -0.185, 18.784], [1.144, 4.926, 20.88], [7.826, 3.974, 16.905], [4.716, 0.229, 18.608], [9.965, 7.76, 16.606], [9.827, 4.495, 14.571], [2.683, 1.346, 18.222], [6.105, 8.166, 17.311], [8.429, 2.261, 17.792], [2.89, 1.09, 20.395], [2.892, 9.062, 20.593], [9.967, 1.095, 18.278], [1.043, 7.58, 18.485], [6.44, 6.573, 13.539], [1.141, -0.324, 20.88], [6.395, 1.086, 20.394], [6.523, 6.539, 18.339], [2.889, 6.34, 20.396], [4.764, 4.37, 14.856], [4.643, 4.925, 20.876], [6.429, 5.446, 16.701], [4.645, 6.291, 22.35], [8.139, -0.173, 18.729], [9.892, 9.061, 20.588], [4.644, 3.484, 22.403], [6.582, 0.052, 16.564], [6.394, 9.058, 20.588], [6.6, 1.165, 18.198], [0.957, 2.272, 17.95], [9.899, -0.202, 16.712], [1.142, 1.044, 22.355], [9.639, 4.953, 16.534], [9.954, 6.319, 18.139], [2.893, 2.338, 21.98], [8.114, 5.075, 18.701], [8.142, 8.735, 22.405], [1.14, 8.736, 22.405], [1.091, 5.134, 18.783], [2.957, 5.458, 16.585], [2.689, 6.352, 18.297], [2.892, 7.589, 21.981], [4.644, 8.733, 22.404], [1.143, 3.486, 22.407], [3.52, 2.669, 17.092], [8.143, 1.043, 22.354], [3.263, 8.124, 17.444], [4.642, 1.042, 22.349], [2.893, 3.811, 20.591], [9.892, 1.089, 20.398], [6.393, 7.587, 21.977], [9.892, 7.587, 21.978], [2.206, 2.982, 15.121], [10.523, 7.592, 14.386], [0.241, 0.571, 14.66], [1.498, 8.859, 15.13], [10.459, 2.732, 14.566], [7.953, 8.445, 14.788], [1.292, 6.758, 11.613], [8.773, 1.371, 11.1], [6.265, 4.753, 13.89], [6.092, 2.975, 17.493], [2.391, 0.692, 13.754], [3.642, 6.511, 14.51], [6.342, 10.217, 13.732], [2.898, 9.496, 14.209]]}, "run_times": ["melt and quench of 2 cells with the learned potential PET-MAD, 64 runs (158 atoms): 2,685 to 6,241 s each on 4 vCPUs (AMD EPYC, Intel Xeon).", "r²SCAN relaxation, 125 runs (158 atoms): 138 to 780 s each on 16 vCPUs (AMD EPYC, Intel Xeon).", "HSE06 single point, 4 runs (158 atoms): 514 to 1,085 s each on 16 vCPUs (AMD EPYC, Intel Xeon)."]}